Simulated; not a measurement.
{"formula": "LiCuNp2O2Te2", "space_group": "P-4m2", "property": "refractive index and optical absorption", "method": {"name": "r²SCAN by independent particles, moved to HSE06's gap, without excitons, local fields, phonons or spin–orbit coupling", "program": "dft", "known_error": "We have no test on magnets, and in our tests on 54 other crystals with direct gaps over 1.2 eV, it missed the refractive index measured below the gap by 3% on average."}, "notes": ["Spin–orbit coupling, which is left out, splits a partly filled f shell, and may change the gap and this spectrum markedly.", "The onsets share the error of HSE06's gap. We have no test on such magnets, and in our tests on four magnetic dioxides of actinides HSE06 missed the measured gap by 0.3 eV on average.", "The remaining notes are on the crystal's structure and ground state.", "A partly filled 5f shell has several states in r²SCAN, and a calculation can end in one that is up to 0.1 eV per atom above the lowest, with another gap and another ranking of the magnetic orders.", "The ground state's moments on neptunium are the spins alone, without the orbital moments that spin–orbit coupling brings. The real moments on neptunium, and their order, may be quite different, or they may vanish.", "r²SCAN puts the filled 5f levels of neptunium too high and the empty ones too low, so the real gap may be much wider than r²SCAN's.", "With spin–orbit coupling a gap in r²SCAN is usually too narrow, so it needn't be nearer the real one than the gap without.", "r²SCAN can choose the wrong magnetic order, or give one to a crystal that really has none."], "caution": "Some of these results are doubtful; see the notes after them.", "values": {"refractive_index_at_long_wavelengths": 2.73, "electronic_permittivity": 7.43, "refractive_index_at_589_nm": 3.01, "birefringence_at_long_wavelengths": 0.051, "birefringence_at_589_nm": 0.116, "abbe_number": null, "onset_of_direct_absorption_at_1_per_μm_eV": 2.49, "onset_above_band_gap_eV": 0.08, "onset_of_direct_absorption_at_10_per_μm_eV": 2.7, "direct_absorption_at_589_nm_per_μm": 0, "efficiency_of_an_ideal_solar_cell_0.5_μm_thick_by_direct_absorption_percent": 12.8}, "structure": {"cell": {"a": 4.104, "c": 9.433}, "sites": [["Li", "1a", 0, 0, 0], ["Cu", "1b", 0.5, 0.5, 0], ["Np", "2g", 0, 0.5, 0.3744], ["O", "1c", 0.5, 0.5, 0.5], ["O", "1d", 0, 0, 0.5], ["Te", "2g", 0, 0.5, 0.8199]], "relaxed_in": "r²SCAN", "starting_structure": "a calculated one from the Open Quantum Materials Database"}, "ground_state": {"method": "r²SCAN", "program": "dft", "energy_above_hull_meV_per_atom": 14, "magnetic_order": "antiferromagnetic"}, "notes_on_the_results": {"notes": ["Every transition is moved up by 0.98 eV, which makes the least direct gap 2.40 eV, as in HSE06. That is also its band gap.", "The transition across r²SCAN's least direct gap is weak: its Kane energy 2|p|²/m is 0.03 eV, as a mean over polarisations (0.05 across c and 0.00 along c). The first transition at that point whose mean Kane energy is 1 eV or more lies 2.31 eV higher.", "Some polarisation reaches 1 per μm at 2.43 eV, and at 2.62 eV all of them do, a spread of 0.19 eV. By axis, it is first reached at 2.46 eV across c and 2.56 eV along c.", "Up to 9 eV, the mean ε₂, smoothed by 0.1 eV, has peaks of 9.1 at 5.1 eV and 9.5 at 6.8 eV.", "The mean index rises by 0.4424 from 656 to 486 nm, for an Abbe number of 4.5, which doesn't count, since the crystal absorbs at or near those wavelengths.", "Sunlight (AM1.5G) offers 7.5 mA/cm² above the band gap of 2.40 eV, of which a film 500 nm thick on a mirror, with no reflection at its front, absorbs 6.6. With only the radiative loss of a perfect absorber with that gap, a film's efficiency would be 12.8%.", "In a magnet one shift for all transitions is crude, and those within an ion's own shell, which colour many such crystals, are missing. With Np, spin–orbit coupling could lower the edge by anything from almost nothing to about 1.2 eV, and no value from this spectrum is corrected for that. If p, d or f levels of Np and Te form a band edge, spin–orbit coupling mixes them, which can brighten a weak or forbidden transition, though not one that parity forbids, and can shrink the spread between polarisations. r²SCAN misplaces the f levels of Np, so the transitions from or to them are unreliable.", "The order of its spins splits polarisations that the given structure makes alike, so the spread of the onsets is unsure, and the birefringence may owe something to that order."]}, "run_times": {"this_property": ["HSE06 single point with band energies (16 atoms, 24 k-points, bands at 6 k-points, spin-polarised): 9.3 min on 16 vCPUs (Intel Xeon).", "PBEsol+U single point, 2 runs (16 atoms, 8 k-points, spin-polarised): 20 s to 1.8 min each on 4 vCPUs (Intel Xeon).", "PBEsol+U search for the lowest filling of the orbitals (16 atoms, 8 k-points, spin-polarised, light settings): 3.9 min on 4 vCPUs (Intel Xeon).", "HSE06 single point with band energies, with its SCF unconverged, 2 runs (16 atoms, 24 k-points, bands at 6 k-points, spin-polarised): 4.9 to 8.8 min each on 16 vCPUs (Intel Xeon).", "r²SCAN single point with independent-particle optics, 2 runs (16 atoms, 120 k-points, spin-polarised): 2.8 min (1 k-point for the optics, 71 empty bands) and 22 min (110 empty bands, k·p interpolation between the k-points) on 16 vCPUs (Intel Xeon).", "Together these used 13 vCPU-hours."]}}